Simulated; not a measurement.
{"formula": "Ca8AsP3I4", "space_group": "R-3m", "property": "point defect", "of": {"defect": "O on As's site"}, "method": {"name": "HSE06 supercell at one k-point, with the atoms held where r²SCAN+rVV10 left them after a search in PBEsol, and corrected for its size", "program": "VASP 6.6.1, with our DFT code for the band gap and the permittivities, and pydefect 0.10.1 for the correction"}, "notes": ["Charges from +1 to −1 were calculated, in a supercell of 64 atoms whose images lie 12.4 Å apart. There, at one mean-value k-point, away from Γ, VASP relaxed ten defect structures with PBEsol, and then, with r²SCAN+rVV10, the best at each charge that the defect held. A relaxation stops, often at its first step in the second functional, once it is predicted to gain under 4 meV more in the first or 8 meV in the second, and that gain is counted. One that runs out of steps may have up to 50 meV left. The size correction (after Kumagai and Oba) uses a static permittivity of 9.9 to 11.7 by axis.", "Only the nearest neighbours are listed, so longer bonds may be left out.", "A shallow level's depth isn't the hybrid's own, since the model takes its mass and permittivity from the study in r²SCAN.", "The remaining notes are on the crystal's structure and ground state.", "The gap in r²SCAN+rVV10 is typically 20 to 30% too narrow, by our tests."], "caution": "Some of these results are doubtful; see the notes after them.", "structure": {"cell": {"a": 8.6, "c": 22.118}, "sites": [["Ca", "6c", 0, 0, 0.2697], ["Ca", "18h", 0.1648, 0.8352, 0.6026], ["As", "3a", 0, 0, 0], ["P", "9e", 0.5, 0, 0], ["I", "3b", 0, 0, 0.5], ["I", "9d", 0.5, 0, 0.5]], "relaxed_in": "r²SCAN+rVV10", "starting_structure": "a calculated one from the Alexandria database"}, "values": {"host_band_gap_eV": 2.27, "stable_charges": [1, 0], "further_charges_may_be_stable": true, "transition_levels": [{"charges": "+1/0", "above_valence_band_eV": 2.21, "below_conduction_band_eV": 0.06, "kind": "shallow donor"}]}, "ground_state": {"method": "r²SCAN+rVV10", "program": "our DFT code", "energy_above_hull_meV_per_atom": 1, "magnetic_order": "none"}, "notes_on_the_results": {"notes": ["VASP then ran HSE06 on two of the defect's structures and on the perfect cell, with the atoms held. Those are the states that were stable in r²SCAN or might become so, and the hybrid hasn't tested any other charge. The valence-band top is the perfect cell's highest level, moved by r²SCAN's step from its k-point to the true top, and the gap of 2.3 eV is HSE06's by our DFT code. These values leave out spin–orbit coupling, which narrows the ground state's gap by 0.06 eV.", "As the Fermi level rises through the gap, the defect's charge goes from +1 to 0. (+1/0) is shallow: no deeper state of its electron was found, and a hydrogen-like model with a calculated band mass of 0.5 free-electron masses binds it by roughly 0.055 eV. No negative state was found to be stable in the gap.", "Counting from the valence-band top, the study from r²SCAN+rVV10's energies, in the same gap, has (+1/0) at 2.15 eV.", "At a charge of +1, it has 3 Ca at 2.28 Å, where As had 6 Ca at 2.88 Å (of which 3 Ca are now 3.33 to 3.38 Å away), and lies 0.5 Å off the site.", "At a charge of −1 the extra electrons spread widely from each of the search's usual starting structures that settled in PBEsol, whose conduction band lies too low. So three distorted starting structures were relaxed again at a k-point where that band lies 0.35 eV higher. None gave a settled structure with those electrons localised in the gap. A DX centre isn't ruled out."], "on_the_method": {"known_error": "Twenty donors' levels were 0.13 eV from measured ones on average, but the eight deeper than 0.1 eV were 0.3 off and the worst 1.2."}}, "run_times": {"this_property": ["Our DFT code, r²SCAN single point, 2 runs (16 atoms): 11 s (25 k-points) and 24 s (108 k-points) on 4 vCPUs (Intel Xeon).", "Our DFT code, r²SCAN single point with band energies (16 atoms, 25 k-points, bands at 35 k-points): 10 s on 16 vCPUs (Intel Xeon).", "Our DFT code, r²SCAN single point with band energies, 2 runs (16 atoms): 10 s (25 k-points, bands at 3 k-points) and 22 s (50 k-points, bands at 4 k-points) on 4 vCPUs (Intel Xeon).", "Our DFT code, HSE06 single point (16 atoms, 25 k-points): 54 s on 16 vCPUs (Intel Xeon).", "Our DFT code, r²SCAN DFPT Γ-point phonons, permittivity and Born charges with their ground state (16 atoms, 50 k-points, further k-points of its own for the field's response): 1.8 min on 16 vCPUs (Intel Xeon).", "pydefect, finite-size charge corrections, 13 runs: 2 s each on 4 vCPUs, summing to 26 s.", "Its runs, timed or not, include those on the perfect crystal, and the semilocal search for the defect's structures."]}}